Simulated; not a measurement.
{"formula": "RbBiGeO4", "space_group": "P2_1/m", "property": "effective masses", "method": {"name": "r²SCAN without spin–orbit coupling or phonons, as the bare bands' conductivity masses, averaged over each edge's carriers at 300 K", "program": "The DFT code and BoltzTraP2 26.3.1"}, "notes": ["A carrier's mass is the harmonic mean over directions.", "The distance to the next band is the least at one k-point, among the states within 0.1 eV of the edge.", "Spin–orbit coupling on its heavy atoms can change the masses markedly.", "Coordinates of k are in the reciprocal axes of the conventional cell.", "The remaining notes are on the crystal's structure and ground state.", "With spin–orbit coupling a gap in r²SCAN is usually too narrow, so it needn't be nearer the real one than the gap without."], "caution": "Some of these results are doubtful; see the notes after them.", "structure": {"cell": {"a": 6.303, "b": 5.892, "c": 7.606, "beta": 110.43}, "sites": [["Rb", "2e", 0.1987, 0.25, 0.4569], ["Bi", "2e", 0.2769, 0.25, 0.9864], ["Ge", "2e", 0.7652, 0.25, 0.8238], ["O", "2e", 0.9288, 0.25, 0.683], ["O", "2e", 0.9726, 0.25, 0.0555], ["O", "4f", 0.4132, 0.5119, 0.1974]], "relaxed_in": "r²SCAN", "starting_structure": "a calculated one from the Alexandria database"}, "values": {"electron_mass_mₑ": 1.3, "electron_masses_by_direction_mₑ": {"along a": 0.72, "along b": 1.2, "normal to the ab plane": 47}, "electron_density_of_states_mass_mₑ": 4.0, "effective_density_of_conduction_states_at_300_K_per_cm3": 2e+20, "conduction_bottom_at": "near k = (0.5, 0.35, −0.44)", "distance_to_the_next_conduction_band_eV": 0.0, "hole_mass_mₑ": 3.6, "hole_masses_by_direction_mₑ": {"at 3° from a": 2.4, "along b": 2.7, "at 3° from the normal to the ab plane": 22}, "hole_density_of_states_mass_mₑ": 6.0, "effective_density_of_valence_states_at_300_K_per_cm3": 3.7e+20, "valence_top_at": "near k = (0.5, 0.28, 0)", "distance_to_the_next_valence_band_eV": 0.03}, "ground_state": {"method": "r²SCAN", "program": "dft", "energy_above_hull_meV_per_atom": 25, "magnetic_order": "none"}, "notes_on_the_results": {"notes": ["The remaining notes are on the crystal's structure and ground state.", "Without spin–orbit coupling, a wide gap in r²SCAN of an oxide of Bi is typically within about 10% of the measured edge of absorption."], "on_the_method": {"known_error": "We have no test on bands as narrow as its holes', whose masses depend strongly on the functional, and whose real carriers often hop as small polarons."}}, "run_times": {"this_property": ["r²SCAN single point with band energies, 6 runs (14 atoms, 36 k-points): from 5 s (bands at 63 k-points) to 26 s (bands at 320 k-points) on 16 vCPUs, summing to 68 s.", "r²SCAN single point with band energies (14 atoms, 36 k-points, bands at 2 k-points): 7 s on 4 vCPUs (Intel Xeon).", "BoltzTraP2, band interpolation and Boltzmann transport (14 atoms, 4 bands, 661 irreducible k-points): 25 s on 4 vCPUs (Intel Xeon).", "Together these used 20 vCPU-minutes."]}}